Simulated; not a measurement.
{"formula": "Rb3VF6", "space_group": "C2/m", "property": "electronic permittivity and Born charges", "method": {"name": "HSE06 perturbation theory, with the ions held, on the structure from r²SCAN+U (U = 1 eV on V), in its magnetic order", "program": "dft", "known_error": "In our tests of HSE06 on 15 magnetic insulators, beside four in which it gave no value or didn't finish, the electronic permittivity was typically 6% from the measured one, and no crystal's mean error was much over 10%, except in two compounds of Eu, whose values were 20 and 51% too high."}, "notes": ["The indices and the reflectance, at normal incidence, hold well below the gap and above the vibrations, and the polarisability is by Clausius and Mossotti's relation. A single permittivity is a mean over directions, and the single index and the reflectance follow from the mean electronic permittivity. The principal indices are listed lowest first, and the birefringence is their spread.", "Tensors have x along a and y in the plane of a and b, and a Born tensor is that of the atom at its site's listed position, with a row for each direction of the field. An element's sites are numbered in the structure's order.", "The structure's stability wasn't tested in HSE06.", "The remaining notes are on the crystal's structure and ground state.", "In our tests on five chlorides and bromides, the gap in r²SCAN with a U was up to 1.5 eV too narrow. We have tested no fluoride, whose gap may be several eV too narrow.", "r²SCAN+U can choose the wrong magnetic order, or give one to a crystal that really has none.", "With a U, an order of the d orbitals can distort a crystal far more than it really does."], "caution": "The crystal's structure or ground state is in some doubt; see the notes after the results.", "values": {"electronic_permittivity": 2.06, "refractive_index": 1.44, "principal_refractive_indices": [1.435, 1.436, 1.438], "birefringence": 0.003, "reflectance_below_the_gap": 0.032, "electronic_polarisability_Å3_per_formula_unit": 11.6, "electronic_permittivity_tensor": [[2.06, 0, 0], [0, 2.07, 0], [0, 0, 2.06]], "born_charges_e": [{"site": "Rb1", "mean": 1.29, "tensor": [[1.25, 0, -0.04], [0, 1.22, 0], [0.04, 0, 1.4]]}, {"site": "Rb2", "mean": 1.23, "tensor": [[1.21, 0, -0.01], [0, 1.25, 0], [-0.04, 0, 1.22]]}, {"site": "V", "mean": 3.12, "tensor": [[3.14, 0, 0.03], [0, 3.12, 0], [0.02, 0, 3.11]]}, {"site": "F1", "mean": -1.15, "tensor": [[-1.21, 0, -0.45], [0, -0.79, 0], [-0.45, 0, -1.44]]}, {"site": "F2", "mean": -1.14, "tensor": [[-1.1, 0.36, 0.23], [0.36, -1.31, -0.27], [0.23, -0.26, -1.02]]}]}, "structure": {"cell": {"a": 10.83, "b": 6.266, "c": 6.544, "beta": 123.47}, "sites": [["Rb", "2a", 0, 0, 0], ["Rb", "4i", 0.2405, 0, 0.732], ["V", "2d", 0, 0.5, 0.5], ["F", "4i", 0.2973, 0, 0.2128], ["F", "8j", 0.0514, 0.2805, 0.3477]], "relaxed_in": "r²SCAN+U (U = 1 eV on V)", "starting_structure": "a calculated one from the Materials Cloud three-dimensional crystals database, as copied in the data set Massive Atomic Diversity"}, "ground_state": {"method": "r²SCAN+U", "program": "dft", "energy_above_hull_meV_per_atom": 0, "magnetic_order": "ferromagnetic", "kind_of_order_is_decided_in_this_method": false}, "notes_on_the_results": {"notes": ["The remaining notes are on the crystal's structure and ground state.", "The crystal's relaxation moved far from the starting structure.", "The crystal's relaxation began in space group Fm-3m with 10 atoms in the primitive cell, and didn't keep that symmetry.", "The magnetic order is undecided, since the lowest states are too close to rank with confidence."]}, "run_times": {"this_property": ["HSE06 single point (10 atoms, 24 k-points, spin-polarised): 78 s on 16 vCPUs (AMD EPYC).", "HSE06 DFPT permittivity and Born charges with their ground state (10 atoms, 24 k-points, further k-points of its own for the field's response, spin-polarised): 1.8 min on 16 vCPUs (AMD EPYC).", "Together these used 50 vCPU-minutes."]}}